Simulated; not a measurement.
{"reaction": "ZnEt2(NCMe) → ZnEt2 + MeCN", "what": "Loss of NCMe from (acetonitrile)diethylzinc as a neutral molecule, in the gas", "ligands": {"Et": "ethyl", "NCMe": "acetonitrile"}, "about": "Each species is calculated as one uncharged molecule in vacuum, in its lowest form found, whatever its form in a real solid, liquid or vapour. Molecules are chosen to fill series, and some have never been made.", "series": ["Loss of L from ZnEt2L as a neutral molecule, in the gas", "Loss of NCMe from Zn(NCMe)Z2 as a neutral molecule, in the gas"], "method": {"program": "The DFT code, in Gaussian basis sets, with all electrons and scalar relativity (X2C).", "structures": "Shapes, conformers and spins were searched with the learned potential OrbMol-v2. The lowest few of each spin were then relaxed in PBE0-D3(BJ), which also gave the harmonic vibrations. That used x2c-TZVPPall on C and H, and the energies' basis on other atoms.", "energies": "Single points on those structures, each with a search for lower electronic states, in x2c-TZVPPall (quadruple zeta from K on) with added diffuse functions, and with no counterpoise correction. Open shells are unrestricted, and so is a singlet where that lowers it. Each species has the spin that is lowest in ωB97M-V, which is the main method. ωB97M(2) is a double hybrid.", "CCSD(T)": "On restricted Hartree–Fock orbitals, in x2c-TZVPPall, plus MP2's change on going to x2c-QZVPPall with added diffuse functions. Hf to Hg instead have cc-pwCVTZ-PP and cc-pwCVQZ-PP, with core potentials. The valence is correlated, with any shells just under it, and the rest is frozen. It isn't extrapolated to a complete basis.", "thermal_terms": "An ideal gas at 1 bar, of rigid rotors with PBE0-D3(BJ)'s unscaled harmonic vibrations. The entropy of modes under about 100 cm⁻¹ is damped by Grimme's formula. Only one conformer counts, so entropies and free energies of floppy molecules are rough. All the methods share these terms, and the spin–orbit shift.", "charges_and_bond_orders": "Intrinsic charges and spin populations come from the DFT code's own form of intrinsic atomic orbitals, and bond orders are Wiberg–Mayer indices in similar orbitals.", "spin_orbit_coupling": "Only degenerate radicals' first-order lowering is counted, from their PBE0 orbitals, or for a free atom from the DFT code's built-in PBE atom."}, "check_against_measurements": "This reaction counts as unchecked, as the check had too few cases like it. On 25 measured binding enthalpies of neutral ligands (mostly CO on transition metals, and amines and ethers on group 13), ωB97M-V is off by a mean of 13 kJ/mol (12%), and misses the marks that were set beforehand.", "check_of_the_search": "Of 139 random reactions that were searched again, with 2.5 times the effort and other random starts, 0 of 263 species and 2 of 32 saddles came out over 4 kJ/mol lower. The largest fall in a barrier was 41 kJ/mol (13%). The reaction enthalpies moved by a mean of 0.1 kJ/mol (0.04%). That leaves out 1 whose repeat hadn't ended.", "products_less_reactants": {"enthalpy_at_298_K_kJ_per_mol": {"ωB97M-V": 19.1, "PBE0-D3(BJ)": 17.5, "r²SCAN-D4": 18.4, "ωB97M(2)": 19.2, "CCSD(T)": 20.1}, "agreement": "The 5 values agree on its sign. They span 3 kJ/mol, or 13% of ωB97M-V's.", "its_parts_kJ_per_mol": {"ωB97M-V electronic energy": 23.7, "spin–orbit shift": 0.0, "PBE0-D3(BJ) zero-point energy": -1.5, "heating to 298 K": -3.1}, "PBE0-D3(BJ)_entropy_at_298_K_J_per_mol_K": 118, "ωB97M-V_Gibbs_energy_at_1_bar_kJ_per_mol": {"298 K": -16, "500 K": -44, "700 K": -73}, "D3(BJ)_dispersion's_part_of_PBE0's_value_kJ_per_mol": 8.7}, "the_broken_bond_in_PBE0-D3(BJ)": {"ligand": "NCMe", "binds": "not bonded to the centre", "distances_Å": {"Zn–N": 2.587}, "bond_order": 0.04, "ligand's_intrinsic_charge_e": 0.01, "ligand's_Bader_charge_e": 0.03, "electronic_energy_to_part_the_unrelaxed_fragments_kJ_per_mol": 26, "their_relaxation_afterwards_kJ_per_mol": {"the rest": -4, "the ligand": 0}}, "ceilings_on_the_rate": {"method": "A rough ceiling, as no path was searched: the equilibrium constant, times the rate at which the two products would rejoin if every collision of hard spheres 5 Å across did so, and at most kT/h. A barrier to rejoining, a change of spin or the need to line up makes the real rate lower, perhaps by powers of ten. It's the forward rate alone, in the high-pressure limit, so a small molecule at a reactor's pressure can be far slower, and a surface far faster. The rates aren't checked against measurements, and an error of 10 kJ/mol changes one 8-fold at 300 °C. The methods share their entropies, whose error can be tenfold too, and isn't in the spread.", "200 °C": "In every method it's at the cap that kT/h sets, 10^13.0 per s, so the energies don't limit it.", "300 °C": "In every method it's at the cap that kT/h sets, 10^13.1 per s, so the energies don't limit it.", "400 °C": "In every method it's at the cap that kT/h sets, 10^13.1 per s, so the energies don't limit it."}, "species": [{"species": "ZnEt2(NCMe)", "name": "(acetonitrile)diethylzinc", "formula": "C6H13NZn", "spin": "singlet", "starts_relaxed": {"by the learned potential": 48, "by DFT, until clearly higher": 6}, "in_PBE0-D3(BJ)": {"bonds_to_the_centre": [{"ligand": "Et", "count": 2, "distances_Å": {"Zn–C": 1.952}, "bond_order": 0.53, "relaxed_force_constant_N_per_m": 207, "ligand's_intrinsic_charge_e": -0.6}, {"ligand": "NCMe", "count": 1, "binds": "not bonded to the centre", "distances_Å": {"Zn–N": 2.587}, "bond_order": 0.04, "ligand's_intrinsic_charge_e": 0.01}], "angles_degrees": {"C–Zn–C": [170]}, "centre's_charge_e": {"intrinsic": 1.18, "Bader": 0.84}, "dipole_moment_D": 5.71, "highest_filled_level_eV": -5.86, "orbital_gap_eV": 5.26, "zero_point_energy_kJ_per_mol": 458.5, "entropy_at_298_K_J_per_mol_K": 501, "strongest_harmonic_infrared_bands_[cm⁻¹,km/mol]": [[564, 41], [642, 50], [3016, 207], [3073, 92], [3099, 114]], "atoms_Å": "Zn 0.000 0.000 0.000; C -1.525 -1.719 1.839; C -0.812 -0.372 1.735; H -1.995 -1.870 2.817; H -2.311 -1.817 1.086; H -0.837 -2.556 1.686; H -1.522 0.436 1.947; H -0.045 -0.298 2.514; C 1.061 -0.604 -2.679; C 1.093 0.433 -1.558; H 1.654 -0.300 -3.549; H 0.042 -0.783 -3.032; H 1.454 -1.570 -2.350; H 0.749 1.400 -1.944; H 2.126 0.598 -1.235; C -4.419 -0.723 -2.603; C -3.173 -0.530 -1.895; N -2.184 -0.379 -1.333; H -5.120 -1.275 -1.977; H -4.855 0.243 -2.859; H -4.242 -1.286 -3.520"}}, {"species": "ZnEt2", "name": "diethylzinc (DEZ)", "formula": "C4H10Zn", "spin": "singlet", "starts_relaxed": {"by the learned potential": 32, "by DFT, until clearly higher": 2}, "in_PBE0-D3(BJ)": {"bonds_to_the_centre": [{"ligand": "Et", "count": 2, "distances_Å": {"Zn–C": 1.941}, "bond_order": 0.54, "relaxed_force_constant_N_per_m": 216, "ligand's_intrinsic_charge_e": -0.57}], "angles_degrees": {"C–Zn–C": [179]}, "centre's_charge_e": {"intrinsic": 1.14, "Bader": 0.8}, "dipole_moment_D": 0.19, "highest_filled_level_eV": -6.54, "orbital_gap_eV": 6.18, "zero_point_energy_kJ_per_mol": 337.9, "entropy_at_298_K_J_per_mol_K": 377, "strongest_harmonic_infrared_bands_[cm⁻¹,km/mol]": [[576, 42], [637, 30], [3025, 164], [3084, 71], [3103, 85]], "atoms_Å": "Zn 0.000 0.000 0.000; C -0.057 -0.096 -2.931; C 0.087 0.854 -1.741; H -0.003 0.433 -3.888; H 0.727 -0.857 -2.943; H -1.013 -0.626 -2.916; H -0.689 1.626 -1.784; H 1.038 1.394 -1.808; C -1.222 -1.904 1.866; C -0.102 -0.873 1.731; H -1.123 -2.713 1.138; H -1.236 -2.369 2.857; H -2.208 -1.458 1.711; H -0.213 -0.099 2.498; H 0.866 -1.345 1.932"}}, {"species": "MeCN", "name": "acetonitrile", "formula": "C2H3N", "smiles": "CC#N", "spin": "singlet"}], "notes_on_the_results": {"remarks": ["In the lowest form found, NCMe is only loosely held, over 1.3 times the sum of the covalent radii from the centre."]}, "run_times": ["search over shapes, conformers and spins, with the learned potential OrbMol-v2, 3 runs (6 to 21 atoms): 12 to 199 s each on 4 vCPUs (AMD EPYC).", "PBE0-D3(BJ) relaxations and vibrations, in the DFT code (21 atoms): 394 s on 8 vCPUs (AMD EPYC).", "single points in four functionals, with PBE0's charges and bond orders, in the DFT code (21 atoms): 148 s on 8 vCPUs (AMD EPYC).", "PBE0-D3(BJ) relaxations and vibrations, in the DFT code, 2 runs (6 to 15 atoms): 22 to 100 s each on 4 vCPUs (AMD EPYC).", "single points in four functionals, with PBE0's charges and bond orders, in the DFT code, 2 runs (6 to 15 atoms): 14 to 84 s each on 4 vCPUs (AMD EPYC).", "CCSD(T) in a triple-zeta basis, and MP2 in a quadruple-zeta one, in the DFT code (21 atoms): 497 s on 32 vCPUs (AMD EPYC).", "CCSD(T) in a triple-zeta basis, and MP2 in a quadruple-zeta one, in the DFT code (15 atoms): 62 s on 16 vCPUs (AMD EPYC).", "CCSD(T) in a triple-zeta basis, and MP2 in a quadruple-zeta one, in the DFT code (6 atoms): 6 s on 4 vCPUs (AMD EPYC).", "PBE0-D3(BJ) single points of the two unrelaxed fragments, in the DFT code (15 atoms): 11 s on 4 vCPUs (AMD EPYC)."]}